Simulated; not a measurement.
{"formula": "MnRh2S4", "space_group": "Fd-3m", "property": "surface energy and band edges", "of": {"face": "(1 1 0)", "terminations": ["MnRhS2, with S at 1.58 Å beneath it as cut", "S, with Rh at 0.19 Å beneath it as cut"]}, "method": {"name": "r²SCAN on a slab, with HSE06 for the band edges that are marked so", "program": "dft"}, "notes": ["The cut breaks 11.3 Rh–S (2.38 Å) and 2.8 Mn–S (2.40 Å) bonds per nm², for the two new faces together.", "The slab's two sides differ, so its energy and stress are their means, and any pair of numbers is in the order of the terminations.", "The slab is bare and stoichiometric. A learned potential (PET-OMat) chose its cut and starting positions, from which r²SCAN relaxed it, with its middle held.", "The remaining notes are on the crystal's structure and ground state.", "r²SCAN can choose the wrong magnetic order, or give one to a crystal that really has none."], "caution": "Some of these results are doubtful; see the notes after them.", "values": {"mean_surface_energy_J_per_m2": null, "ionisation_energy_eV": null, "electron_affinity_eV": null}, "structure": {"origin_choice": 2, "cell": {"a": 10.012}, "sites": [["Mn", "8a", 0.125, 0.125, 0.125], ["Rh", "16d", 0.5, 0.5, 0.5], ["S", "32e", 0.2631, 0.2631, 0.2631]], "relaxed_in": "r²SCAN", "starting_structure": "a calculated one from the Alexandria database", "slab": {"atoms": 70, "thickness_A": 17.7, "surface_cell": {"a": 7.08, "b": 10.01, "gamma": 90.0}}}, "ground_state": {"method": "r²SCAN", "program": "dft", "energy_above_hull_meV_per_atom": 0, "magnetic_order": "antiferromagnetic"}, "notes_on_the_results": {"notes": ["The slab, or the cell that it's set against, may not have kept the crystal's state of spins and orbitals, since the slab has under a quarter of that cell's gap. So its figures are unreliable, and none is given as a value.", "The remaining notes are on the crystal's structure and ground state.", "Without a U, the gap in r²SCAN of a compound with moments on an open d shell can be several times too narrow."], "on_the_method": {"known_error": "None applies, since it gives no value."}}, "run_times": {"this_property": ["The learned potential PET-OMat, first guess at the structure, which DFT may not use (14 atoms): 14 s on 4 vCPUs (AMD EPYC).", "The learned potential PET-OMat, screening and relaxations of candidate slabs, 3 runs (at most 96 atoms): from 1.7 min (1 face) to 5.6 min (7 faces) on 16 vCPUs (AMD EPYC), summing to 9.7 min.", "r²SCAN single point, 24 runs (spin-polarised): from 23 s (28 atoms, 56 k-points) to 8.8 min (112 atoms, 32 k-points, cell with vacuum) on 16 vCPUs (AMD EPYC), summing to 71 min.", "r²SCAN single point, 4 runs (spin-polarised): from 30 s (14 atoms, 112 k-points) to 70 s (14 atoms, 120 k-points) on 4 vCPUs (AMD EPYC), summing to 3.1 min.", "r²SCAN relaxation in a fixed cell, 12 runs (spin-polarised, cell with vacuum): from 33 s (28 atoms, 36 k-points, 3 steps) to 8.6 min (84 atoms, 18 k-points, 6 steps) on 16 vCPUs (AMD EPYC), summing to 43 min.", "r²SCAN single point with band energies, 4 runs (spin-polarised, cell with vacuum): from 80 s (42 atoms, 64 k-points, bands at 7 k-points) to 14 min (112 atoms, 32 k-points, bands at 14 k-points) on 16 vCPUs (AMD EPYC), summing to 34 min.", "r²SCAN single point with band energies, 2 runs (14 atoms, bands at 1 k-point, spin-polarised): 10 s (4×4×4 k-mesh) and 13 s (3×3×3 k-mesh) on 4 vCPUs (AMD EPYC).", "HSE06 single point with band energies (14 atoms, 3×3×3 k-mesh, bands at 2 k-points, spin-polarised): 26 s on 16 vCPUs (AMD EPYC).", "HSE06 single point, 4 runs (spin-polarised, cell with vacuum): from 7.4 min (42 atoms, 6 k-points) to 21 min (84 atoms, 6 k-points) on 16 vCPUs (AMD EPYC), summing to 48 min.", "Together these used 55 vCPU-hours.", "These runs were for 5 cuts of its faces together."]}}